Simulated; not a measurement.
{"formula": "La2PtAu3Ga4", "space_group": "P-4m2", "property": "electric field gradients and quadrupole couplings", "method": {"name": "r²SCAN", "program": "dft", "known_error": "These runs use's own PAW data, which differ from the ground state's."}, "notes": ["The gradients are for atoms at rest. Vzz is the tensor's principal value of largest size. A coupling is the size of eQVzz/h, for the isotope's tabulated quadrupole moment Q (Stone, IAEA, INDC(NDS)-0833, 2021). A site's number counts its element's sites in the structure's order.", "Spin–orbit coupling is left out, which can move the gradients at and beside Pt and Au. In our tests it moved some heavy elements' by next to nothing, and Bi's in Bi₂Se₃ by over half.", "We haven't compared a gradient at Pt with measurement, so the known error doesn't cover it."], "caution": "Some of these results are doubtful; see the notes after them.", "values": {"sites": {"La": {"Vzz_1e21_V_per_m2": 4.06, "asymmetry": 0.3, "isotope": "139La", "quadrupole_coupling_size_MHz": 20.2, "highest_NQR_line_MHz": 4.29}, "Pt": {"Vzz_1e21_V_per_m2": 0.2, "asymmetry": 0.0}, "Au1": {"Vzz_1e21_V_per_m2": 0.98, "asymmetry": 0.0, "Vzz_axis": "along c", "isotope": "197Au", "quadrupole_coupling_size_MHz": 12.9, "highest_NQR_line_MHz": 6.46}, "Au2": {"Vzz_1e21_V_per_m2": 2.38, "asymmetry": 0.57, "Vzz_axis": "along c (towards a neighbouring Ga)", "isotope": "197Au", "quadrupole_coupling_size_MHz": 31.4, "highest_NQR_line_MHz": 16.5}, "Ga1": {"Vzz_1e21_V_per_m2": -4.43, "asymmetry": 0.0, "isotope": "69Ga", "quadrupole_coupling_size_MHz": 18.3, "highest_NQR_line_MHz": 9.15}, "Ga2": {"Vzz_1e21_V_per_m2": -4.34, "asymmetry": 0.0, "isotope": "69Ga", "quadrupole_coupling_size_MHz": 17.9, "highest_NQR_line_MHz": 8.97}, "Ga3": {"Vzz_1e21_V_per_m2": 1.47, "asymmetry": 0.49, "isotope": "69Ga", "quadrupole_coupling_size_MHz": 6.08, "highest_NQR_line_MHz": 3.16}}}, "structure": {"cell": {"a": 4.443, "c": 10.387}, "sites": [["La", "2g", 0, 0.5, 0.2492], ["Pt", "1a", 0, 0, 0], ["Au", "1b", 0.5, 0.5, 0], ["Au", "2g", 0, 0.5, 0.6317], ["Ga", "1c", 0.5, 0.5, 0.5], ["Ga", "1d", 0, 0, 0.5], ["Ga", "2g", 0, 0.5, 0.8761]], "relaxed_in": "r²SCAN", "starting_structure": "a calculated one from the Alexandria database"}, "ground_state": {"method": "r²SCAN", "program": "dft", "energy_above_hull_meV_per_atom": 27, "magnetic_order": "none"}, "notes_on_the_results": {"notes": ["At Au1, a coarser mesh of k-points changes the gradient by 7%.", "At Au2, a coarser mesh of k-points changes the gradient by 17%.", "By Löwdin's projections in the DFT code, Au1's d orbitals hold 9.56 electrons, and dxy + dx²−y² − (dxz + dyz)/2 − dz² is +0.01, with z along the axis of Vzz; Au2's d orbitals hold 9.51 electrons, and dxy + dx²−y² − (dxz + dyz)/2 − dz² is −0.02, with z along the axis of Vzz. These counts move charge from anions to cations, so they compare only between sites with like neighbours, and to about 0.03 electron. A positive imbalance makes Vzz more positive, but uneven p orbitals, which aren't counted, often outweigh it.", "The gradient at Pt is what is left of large parts that cancel.", "The gradient at Au1 and Au2 is less sure than the known error says. Those of linear gold(I) were 11 to 38% too small, and those of square-planar gold(III) up to 1.9 mm/s off, most of all where the measured one is near zero.", "At La, Pt, Ga1, Ga2 and Ga3, a coarser mesh of k-points may change the gradient by up to a quarter, or by 0.04 × 10²¹ V/m² where it is small."]}, "run_times": {"this_property": ["r²SCAN single point with electric field gradients (10 atoms, 1,960 k-points): 68 s on 4 vCPUs (Intel Xeon).", "r²SCAN single point with electric field gradients on a coarser k-mesh as a check (10 atoms, 968 k-points): 87 s on 4 vCPUs (Intel Xeon).", "r²SCAN single point (10 atoms, 432 k-points): 45 s on 4 vCPUs (AMD EPYC).", "Together these used 13 vCPU-minutes."]}}